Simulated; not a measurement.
{"formula": "C16H18CuO10", "space_group": "P-1", "property": "magnetic ground state among collinear orders", "method": {"name": "r²SCAN+rVV10", "program": "dft", "known_error": "On insulators without a U in our tests, it told rightly whether a magnet has a net moment or is an antiferromagnet in 124 of 135, missed measured ordered moments by 0.4 μB on average, and gave an order to 9 of 22 that really have none. Its competing phases and elements may have used any of our builds. Put on one zero, their energies agreed within 0.13 meV per atom in nine of ten, but about one magnetic run in fifty ended in another state."}, "notes": ["The moments are spins alone, and a site's is that within a sphere whose radius is about 0.4 of its atom's shortest bond.", "A label such as O1 counts that element's sites, in the structure's order.", "r²SCAN binds monovalent Cu in oxides too weakly against divalent Cu and the metal, by about 0.1 eV for each Cu atom in our test against measurement. So it makes Cu₂O unstable against CuO and Cu, though the real one is stable.", "Without a U, the gap in r²SCAN+rVV10 of a compound with moments on an open d shell can be several times too narrow."], "caution": "Some of these results are doubtful; see the notes after them.", "structure": {"cell": {"a": 6.994, "b": 7.291, "c": 9.723, "alpha": 69.09, "beta": 83.21, "gamma": 61.45}, "sites": [["Cu", "1a", 0, 0, 0], ["H", "2i", 0.1902, 0.4924, 0.4393], ["H", "2i", 0.2146, 0.189, 0.1284], ["H", "2i", 0.228, 0.1521, 0.6459], ["H", "2i", 0.2667, 0.8433, 0.3341], ["H", "2i", 0.2765, 0.7852, 0.7365], ["H", "2i", 0.27, 0.4061, 0.9297], ["H", "2i", 0.3051, 0.0935, 0.9098], ["H", "2i", 0.3405, 0.4067, 0.7691], ["H", "2i", 0.4094, 0.8468, 0.0258], ["C", "2i", 0.1576, 0.572, 0.1469], ["C", "2i", 0.2007, 0.3609, 0.2715], ["C", "2i", 0.2051, 0.3511, 0.4171], ["C", "2i", 0.224, 0.1772, 0.2416], ["C", "2i", 0.2285, 0.1603, 0.5322], ["C", "2i", 0.2504, 0.9859, 0.3558], ["C", "2i", 0.2516, 0.9778, 0.5019], ["C", "2i", 0.2785, 0.7777, 0.6245], ["O", "2i", 0.1088, 0.7425, 0.1814], ["O", "2i", 0.1601, 0.5824, 0.0157], ["O", "2i", 0.2914, 0.9544, 0.9472], ["O", "2i", 0.3033, 0.6089, 0.6079], ["O", "2i", 0.3527, 0.3063, 0.8719]], "relaxed_in": "r²SCAN+rVV10", "starting_structure": "a measured one from the Crystallography Open Database"}, "values": {"magnetic_order": "ferromagnetic", "kind_of_order_is_decided_in_this_method": false, "net_moment_μB_per_formula_unit": 1.0, "magnetisation_T": 0.029, "site_moments_μB": {"Cu": 0.69, "O1": 0.06, "O3": 0.03}, "list_of_orders": [{"order": "spins opposed in all of the Cu–Cu pairs at 6.99 Å, half at 7.30 Å and none at 9.72 Å", "energy_meV_per_magnetic_atom": -0.1}, {"order": "spins opposed in all of the Cu–Cu pairs at 6.99 Å, half at 7.30 Å and all at 9.72 Å", "energy_meV_per_magnetic_atom": -0.1}, {"order": "spins opposed in none of the Cu–Cu pairs at 6.99 Å, all at 7.30 Å and all at 9.72 Å", "energy_meV_per_magnetic_atom": 0.0}, {"order": "spins opposed in none of the Cu–Cu pairs at 6.99 Å, all at 7.30 Å and none at 9.72 Å", "energy_meV_per_magnetic_atom": 0.0}, {"order": "parallel spins", "energy_meV_per_magnetic_atom": 0}]}, "ground_state": {"method": "r²SCAN+rVV10", "program": "dft", "energy_above_hull_meV_per_atom": 171}, "notes_on_the_results": {"notes": ["By their coarse meshes of k-points, the list's energies can be several meV off.", "The lowest orders that were compared lie within 1 meV per magnetic atom of each other, so in this method the crystal would order only below about 10 K, if at all, unless other pairs of spins couple more strongly.", "Its volume ends 8% smaller than in the measured structure from which it began. The calculation leaves out thermal and zero-point expansion.", "The magnetic order is undecided, since the lowest states are too close to rank with confidence. One of them has opposed spins and no net moment, and the values are for another.", "No state is clearly lower than this one, of those found from nine collinear starts. The list's distances and energies, per Cu, are from rougher runs with fewer k-points, on the structure relaxed from parallel spins. With the full k-points, and relaxed only where that promised a gain, the best other state lies 0.1 meV per Cu lower. That is so slight that parallel spins are shown by convention. In the rougher runs, an opposed order at −0.1 meV per Cu has a gap in r²SCAN+rVV10 that is 0.05 eV wider than parallel spins'. The list leaves out further states, from 0.0 up."]}}